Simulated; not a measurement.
{"formula": "SiC", "space_group": "R3m", "property": "self-trapping of a carrier as a small polaron", "of": {"carrier": "hole"}, "method": {"name": "r²SCAN supercell at one k-point, searched from several distortions in PBEsol, with the carrier's self-interaction avoided by taking its energy from an orbital of the distorted, neutral cell and its forces from a run with a twentieth of it", "program": "VASP 6.6.1, with our DFT code for the permittivities", "known_error": "In 34 cases in oxides and halides, of which only three were free holes, it agreed with measurement on whether a carrier traps itself."}, "notes": ["The supercell has 144 atoms, and its images lie 9.2 Å apart. In that cell, at one mean-value k-point, away from Γ, VASP relaxed three starting distortions with PBEsol, in which none bound the hole, and then the likeliest of them with r²SCAN. In r²SCAN, at that k-point, the undistorted cell's highest filled orbital is 82% on C and 18% on Si, counting only what lies within spheres about the atoms.", "A starting distortion around a single atom was calculated for C, and for no other element. A lower state may have been missed, since the starting structures covered three of the eight sites of C.", "Only a few of the crystal's bonds and sites were distorted, so a trap elsewhere isn't ruled out.", "The remaining notes are on the crystal's structure and ground state.", "The gap in r²SCAN is typically 20 to 30% too narrow, by our tests."], "values": {"trapping_energy_eV": 0.0}, "structure": {"cell": {"a": 3.079, "c": 60.41}, "sites": [["Si", "3a", 0, 0, 0], ["Si", "3a", 0, 0, 0.0834], ["Si", "3a", 0, 0, 0.2083], ["Si", "3a", 0, 0, 0.2917], ["Si", "3a", 0, 0, 0.4584], ["Si", "3a", 0, 0, 0.5833], ["Si", "3a", 0, 0, 0.7084], ["Si", "3a", 0, 0, 0.8333], ["C", "3a", 0, 0, 0.0312], ["C", "3a", 0, 0, 0.1146], ["C", "3a", 0, 0, 0.2395], ["C", "3a", 0, 0, 0.3229], ["C", "3a", 0, 0, 0.4896], ["C", "3a", 0, 0, 0.6147], ["C", "3a", 0, 0, 0.7397], ["C", "3a", 0, 0, 0.8646]], "relaxed_in": "r²SCAN", "starting_structure": "a measured one from the Crystallography Open Database"}, "ground_state": {"method": "r²SCAN", "program": "our DFT code", "energy_above_hull_meV_per_atom": 0, "magnetic_order": "none"}, "notes_on_the_results": {"notes": ["No self-trapped hole was found. From the likeliest starting structure it spread too far to count as localised in both functionals, even when the forces that it exerts on the atoms were artificially increased. So the trapping energy is given as 0. A large polaron, wider than the cell, isn't ruled out."]}, "run_times": {"this_property": ["Our DFT code, r²SCAN single point (16 atoms, 64 k-points): 6 s on 4 vCPUs (Intel Xeon 6975P-C).", "Our DFT code, r²SCAN DFPT Γ-point phonons, permittivity and Born charges with their ground state (16 atoms, 64 k-points, further k-points of its own for the field's response): 25 s on 16 vCPUs (AMD EPYC).", "pydefect, finite-size charge corrections, 4 runs: 3 to 5 s each on 4 vCPUs (AMD EPYC), summing to 16 s."]}}